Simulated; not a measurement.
{"formula": "Sc2Mg2AgAu2Zn", "space_group": "P-4m2", "property": "surface energy and work function", "of": {"face": "(0 0 1)", "terminations": ["AuZn, with ScMg at 1.64 Å beneath it as cut", "ScMg, with AgAu at 1.67 Å beneath it as cut"]}, "method": {"name": "r²SCAN on a slab", "program": "dft", "known_error": "In our r²SCAN tests, work functions were 0.2 eV too low on average and up to 0.7 (37 faces of 16 crystals), and five elements' mean surface energies within 21% of measurement; compounds' are untested."}, "notes": ["The surface stress is rough: in our test on one face of a metal, it went from 0.8 to 1.9 N/m with the mesh and the thickness.", "The cut breaks 9.1 Mg–Au (2.87 Å), 9.1 Mg–Zn (2.87 Å), 9.1 Sc–Au (2.85 Å), 9.1 Sc–Mg (3.28 Å), 9.1 Sc–Zn (2.85 Å), 4.5 Ag–Au (3.31 Å) and 4.5 Au–Zn (3.31 Å) bonds per nm², for the two new faces together.", "The slab's two sides differ, so its energy and stress are their means, and any pair of numbers is in the order of the terminations.", "The slab is bare and stoichiometric. A learned potential (PET-OMat) chose its cut and starting positions, from which r²SCAN relaxed it, with its middle held. A reconstruction may have been missed, and no other thickness was tried.", "The values leave out spin–orbit coupling."], "structure": {"cell": {"a": 4.691, "c": 6.621}, "sites": [["Sc", "2g", 0, 0.5, 0.2543], ["Mg", "2g", 0, 0.5, 0.7493], ["Ag", "1a", 0, 0, 0], ["Au", "1b", 0.5, 0.5, 0], ["Au", "1d", 0, 0, 0.5], ["Zn", "1c", 0.5, 0.5, 0.5]], "relaxed_in": "r²SCAN", "starting_structure": "a calculated one from the Open Quantum Materials Database", "slab": {"atoms": 16, "thickness_A": 13.2, "surface_cell": {"a": 4.69, "b": 4.69, "gamma": 90.0}}}, "values": {"mean_surface_energy_J_per_m2": 1.47, "work_function_eV": [4.27, 3.33], "mean_tensile_surface_stress_averaged_over_directions_N_per_m": 1.2, "outer_atoms_move_out_from_slab_middle_A": [{"Au": -0.13, "Zn": 0.13}, {"Mg": -0.04, "Sc": -0.1}]}, "ground_state": {"method": "r²SCAN", "program": "dft", "energy_above_hull_meV_per_atom": 3, "magnetic_order": "none"}, "notes_on_the_results": {"notes": ["Another cut of this face gives 1.37 J/m², as the mean of its two sides.", "Another cut of this face gives 1.41 J/m²."]}, "run_times": {"this_property": ["The learned potential PET-OMat, first guess at the structure, which DFT may not use (8 atoms): 11 s on 4 vCPUs (AMD EPYC).", "The learned potential PET-OMat, screening and relaxations of candidate slabs, 4 runs (at most 112 atoms): from 34 s (1 face) to 2.9 min (13 faces) on 16 vCPUs (AMD EPYC), summing to 4.8 min.", "r²SCAN relaxation in a fixed cell, 6 runs (cell with vacuum): from 27 s (16 atoms, 64 k-points, 3 steps) to 3.3 min (48 atoms, 20 k-points, 5 steps) on 16 vCPUs (Intel Xeon), summing to 8.1 min.", "r²SCAN single point, 8 runs: from 30 s (16 atoms, 810 k-points) to 3.4 min (48 atoms, 42 k-points, cell with vacuum) on 16 vCPUs (Intel Xeon), summing to 10 min.", "r²SCAN single point, 3 runs (8 atoms): from 41 s (1,440 k-points) to 92 s (1,428 k-points) on 4 vCPUs (Intel Xeon), summing to 3.5 min.", "Together these used 6.4 vCPU-hours.", "These runs were for 6 cuts of its faces together."]}}